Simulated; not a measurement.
{"formula": "Ag2GeS3", "space_group": "Cmc2_1", "property": "relaxed structure and ground state", "method": {"name": "vdW-DF3-opt2", "program": "VASP 6.6.1", "in_general": "The crystal is relaxed with density functional theory in VASP, a plane-wave PAW code, using vdW-DF3-opt2, a nonlocal van der Waals functional, with spin. DFT starts from a learned potential's guess (PET-MAD or PET-OMat) where that lies near the starting structure, and from the starting structure too where the guess goes far. A few collinear magnetic orders are tried wherever a moment survives, and the relaxation keeps the starting symmetry unless such an order lowers it. All this is at 0 K, for perfectly ordered crystals, without zero-point energy, spin–orbit coupling or a Hubbard U. VASP gives the energies, forces and stresses, and our own optimiser moves the atoms and the cell, with the stress corrected for the finite cutoff."}, "values": {"volume_Å3_per_atom": 22.25, "density_g_per_cm3": 4.78, "formation_energy_eV_per_atom": -0.225, "band_gap_eV": 0.34, "least_direct_gap_eV": 0.52, "magnetic_order": "none"}, "structure": {"cell": {"a": 11.735, "b": 7.003, "c": 6.499}, "sites": [["Ag", "8b", 0.1536, 0.1489, 0], ["Ge", "4a", 0, 0.3392, 0.4666], ["S", "4a", 0, 0.3561, 0.8307], ["S", "8b", 0.1592, 0.1922, 0.3832]], "relaxed_in": "vdW-DF3-opt2", "starting_structure": "a calculated one from the Materials Project", "before_relaxation": {"space_group": "Cmc2_1", "cell": {"a": 11.824, "b": 7.03, "c": 6.446}, "sites": [["Ag", "8b", 0.1554, 0.1498, 0], ["Ge", "4a", 0, 0.3392, 0.4721], ["S", "4a", 0, 0.3598, 0.8358], ["S", "8b", 0.1563, 0.1938, 0.3896]]}}, "notes_on_the_results": {"notes": ["Relaxed Ag₂GeS₃: space group Cmc2_1, 12 atoms in the primitive cell, 22.25 Å³ per atom, 4.78 g/cm³", "Neighbours: Ag has 4 S (2 at 2.51, 1 at 2.56 and 1 at 2.58 Å) [AgS₄ tetrahedron, angles 103 to 115°]. Ge has 4 S (2 at 2.20, 1 at 2.31 and 1 at 2.37 Å) [GeS₄ tetrahedron, angles 106 to 116°]. S1 has 2 Ge at 2.31 and 2.37 Å and 2 Ag at 2.56 Å. S2 has 1 Ge at 2.20 Å and 3 Ag (2 at 2.51 and 1 at 2.58 Å). The shortest Ag–Ag distance is 3.60 Å, Ag–Ge 3.77 Å and Ge–Ge 3.95 Å.", "Formation energy: −0.225 eV per atom, from fcc Ag (space group Fm-3m), Ge (space group Fd-3m) and orthorhombic S₈ (space group Fddd).", "Magnetism: no moments survive from a start with parallel spins.", "Band gap (vdW-DF3-opt2): 0.34 eV, indirect, from a point near k = (1, 0.17, 0) to Γ. The least direct gap is 0.52 eV, at Γ. Here k is in the reciprocal axes of the conventional cell."]}, "run_times": {"this_calculation": ["VASP, vdW-DF3-opt2 single point, 3 runs (12 atoms): from 42 s (3×3×3 k-mesh, spin-polarised, light settings) to 1.8 min (128 k-points) on 16 vCPUs (AMD EPYC), summing to 3.9 min.", "The learned potential PET-OMat, finite-difference Hessian to precondition DFT's relaxation (12 atoms): 11 s on 4 vCPUs (AMD EPYC).", "VASP, vdW-DF3-opt2 relaxation (12 atoms, 36 k-points, 4 steps): 3.5 min on 16 vCPUs (AMD EPYC).", "VASP, vdW-DF3-opt2 single point with band energies (12 atoms, 96 k-points, bands at 107 k-points): 3.4 min on 16 vCPUs (AMD EPYC).", "Together these used 2.9 vCPU-hours."]}}